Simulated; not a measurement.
{"formula": "Sr2BiV3O11", "space_group": "P-1", "property": "surface energy and band edges", "of": {"face": "(1 0 0)", "termination": "half a plane of O, with O at 0.27 Å, half a plane of O at 0.40 Å and V at 1.13 Å beneath it as cut"}, "method": {"name": "r²SCAN on a slab, with HSE06 for the band edges that are marked so", "program": "dft", "known_error": "In our tests on ten faces, ionisation energies were on average 0.4 eV off in HSE06 and 0.8 in r²SCAN, and up to 1.1 and 1.7 too low (MgO), and seven faces' affinities 0.3 and 0.4 eV off on average, and up to 0.9 and 1.2; the surface energy is untested."}, "notes": ["The band edges are the crystal's own, and leave out the face's states in the gap.", "The cut isn't flat, but goes round some atoms.", "The cut breaks 8.5 Sr–O (2.47 to 2.81 Å) and 5.6 Bi–O (2.20 to 2.36 Å) bonds per nm², for the two new faces together.", "The slab is bare and stoichiometric. A learned potential (PET-OMat) chose its cut and starting positions, from which r²SCAN relaxed it, with its middle held. A reconstruction may have been missed."], "values": {"surface_energy_J_per_m2": 0.48, "ionisation_energy_eV": 7.39, "electron_affinity_eV": 4.34, "ionisation_energy_hse06_eV": 7.93, "electron_affinity_hse06_eV": 3.89, "gap_at_face_eV": 2.86, "filled_surface_states_above_valence_top_eV": 0.19, "tensile_surface_stress_averaged_over_directions_N_per_m": 1.0, "outer_atoms_move_out_from_slab_middle_A": {"O": -0.18}}, "structure": {"cell": {"a": 6.984, "b": 7.009, "c": 10.225, "alpha": 98.87, "beta": 95.76, "gamma": 92.54}, "sites": [["Sr", "2i", 0.147, 0.2543, 0.4761], ["Sr", "2i", 0.1583, 0.6079, 0.8646], ["Bi", "2i", 0.3468, 0.076, 0.1406], ["V", "2i", 0.1392, 0.1114, 0.8351], ["V", "2i", 0.3423, 0.7634, 0.5391], ["V", "2i", 0.3683, 0.5769, 0.237], ["O", "2i", 0.0451, 0.0578, 0.2327], ["O", "2i", 0.084, 0.2584, 0.9726], ["O", "2i", 0.1634, 0.4655, 0.2633], ["O", "2i", 0.1861, 0.9139, 0.489], ["O", "2i", 0.2002, 0.2576, 0.7301], ["O", "2i", 0.1998, 0.6041, 0.5986], ["O", "2i", 0.3276, 0.7493, 0.1375], ["O", "2i", 0.3285, 0.9719, 0.8927], ["O", "2i", 0.4686, 0.1264, 0.3506], ["O", "2i", 0.4734, 0.6596, 0.4055], ["O", "2i", 0.4926, 0.4026, 0.1561]], "relaxed_in": "r²SCAN", "starting_structure": "a calculated one from the Materials Project", "slab": {"atoms": 102, "thickness_A": 20.8, "surface_cell": {"a": 7.01, "b": 10.22, "gamma": 98.9}}}, "ground_state": {"method": "r²SCAN", "program": "dft", "energy_above_hull_meV_per_atom": 0, "magnetic_order": "none"}, "notes_on_the_results": {"notes": ["The values leave out spin–orbit coupling, which takes the crystal's gap from 3.05 to 2.96 eV, and can move both band edges.", "Another cut of this face gives 0.56 J/m².", "The remaining notes are on the crystal's structure and ground state.", "Without spin–orbit coupling, a wide gap in r²SCAN of an oxide of Bi is typically within about 10% of the measured edge of absorption."]}, "run_times": {"this_property": ["The learned potential PET-OMat, first guess at the structure, which DFT may not use (34 atoms): 16 s on 4 vCPUs (AMD EPYC).", "The learned potential PET-OMat, screening and relaxations of candidate slabs, 4 runs: from 2.7 min (at most 128 atoms, 1 face) to 13 min (at most 128 atoms, 12 faces) on 16 vCPUs (AMD EPYC), summing to 26 min.", "r²SCAN relaxation in a fixed cell, 8 runs (cell with vacuum): from 43 s (68 atoms, 6 k-points, 7 steps) to 88 s (102 atoms, 6 k-points, 8 steps) on 16 vCPUs (AMD EPYC), summing to 8.1 min.", "r²SCAN single point, 15 runs: from 9 s (68 atoms, 4 k-points, cell with vacuum) to 48 s (102 atoms, 6 k-points, cell with vacuum) on 16 vCPUs (AMD EPYC), summing to 6.2 min.", "r²SCAN single point with band energies, 5 runs: from 7 s (34 atoms, 18 k-points, bands at 1 k-point) to 1.7 min (102 atoms, 6 k-points, bands at 17 k-points, cell with vacuum) on 16 vCPUs (AMD EPYC), summing to 5.9 min.", "r²SCAN single point with band energies (34 atoms, 12 k-points, bands at 1 k-point): 27 s on 4 vCPUs (Intel Xeon).", "HSE06 single point with band energies (34 atoms, 12 k-points, bands at 2 k-points): 36 s on 16 vCPUs (AMD EPYC).", "HSE06 single point, 4 runs (68 atoms, 4 k-points, cell with vacuum): 82 s to 2.2 min each on 16 vCPUs (AMD EPYC), summing to 6.9 min.", "Together these used 14 vCPU-hours.", "These runs were for 4 cuts of its faces together."]}}